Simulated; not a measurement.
{"formula": "AgNO3", "space_group": "R3c", "property": "spontaneous polarisation and its reversal", "method": {"name": "r²SCAN, by the Berry phase along a path from a relaxed non-polar structure, at 0 K", "program": "The DFT code, with our own scripts for that structure, the path, the branch and the barrier", "known_error": "In our tests on 22 ferroelectric phases, the polarisation at 0 K was typically 28% from the one measured at finite temperature and usually too high, by half or more in all five with barriers under 5 meV per atom. At worst it was 6.6 times the measured one in SrBi₂Ta₂O₉ and 3.5 times in Sn₂P₂S₆, or 1.9 and 2.3 times other published values, which we took up only after seeing those misses. No measurement tests the barrier or the field."}, "notes": ["The polarisation is the change from the reference, a non-polar structure halfway to the reversed crystal, on the one branch that the Berry phase follows over 6 points of a path from there to the crystal, which are interpolated and not relaxed. It is the charge that this route carries, and one that moves other atoms, or turns whole molecules, can give another size or the opposite sign.", "The reference was relaxed with its symmetry held, and is given with its own axes, origin and order of sites.", "The shifts of the crystal's sites run from the reference to the crystal, and are measured from the mean of the O atoms.", "The reference is the top of the path. Another route could be easier.", "The ideal field comes from the path's steepest slope of the energy against the polarisation, with the whole crystal turning over at once. Real crystals switch at far lower fields, by moving the walls between domains, if they don't break down first.", "The remaining notes are on the crystal's structure and ground state.", "r²SCAN puts Cu's and Ag's filled d levels too high, so such a compound's gap is typically 0.8 to 1.5 eV too narrow, and can close."], "values": {"spontaneous_polarisation_μC_per_cm2": 11.7, "switching_barrier_upper_bound_meV_per_atom": 3.5, "polar_well_depth_upper_bound_meV_per_atom": 3.5, "ideal_switching_field_upper_bound_MV_per_cm": 6.2, "its_components_along_the_axes_μC_per_cm2": {"c": 11.7}, "quanta_between_branches_μC_per_cm2": {"c": 209}, "shifts_along_the_polarisation_Å": {"Ag": 0.43, "N": 0.01, "O": 0.0}, "reference_band_gap_eV": 2.07, "reference_energy_above_the_crystal_meV_per_atom": 3.5, "reference_structure": {"space_group": "R-3c", "cell": {"a": 5.162, "c": 17.001}, "sites": [["Ag", "6b", 0, 0, 0], ["N", "6a", 0, 0, 0.25], ["O", "18e", 0.2435, 0, 0.25]]}}, "structure": {"cell": {"a": 5.155, "c": 16.389}, "sites": [["Ag", "6a", 0, 0, 0], ["N", "6a", 0, 0, 0.2246], ["O", "18b", 0.1264, 0.398, 0.3906]], "relaxed_in": "r²SCAN", "starting_structure": "a calculated one from the Materials Project"}, "ground_state": {"method": "r²SCAN", "program": "dft", "energy_above_hull_meV_per_atom": 0, "magnetic_order": "none"}, "notes_on_the_results": {"notes": ["The path has a gap at every point that was calculated."]}, "run_times": {"this_property": ["r²SCAN relaxation (10 atoms, 108 k-points, 7 steps): 26 s on 4 vCPUs (Intel Xeon).", "r²SCAN single point (10 atoms, 320 k-points): 7 s on 4 vCPUs (Intel Xeon).", "r²SCAN single point with band energies, 2 runs (10 atoms, 108 k-points): 4 s (bands at 8 k-points) and 9 s (bands at 65 k-points) on 4 vCPUs (Intel Xeon).", "r²SCAN single point with Berry-phase polarisation, 6 runs (10 atoms, 7×7×7 k-mesh): 28 to 36 s each on 4 vCPUs (Intel Xeon), summing to 3.4 min.", "Together these used 17 vCPU-minutes."]}}